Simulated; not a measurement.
{"formula": "Rb2VAs2", "space_group": "Ibam", "property": "magnetocrystalline anisotropy and orbital moments", "method": {"name": "r²SCAN with spin–orbit coupling, in the projected form, by second variation", "program": "dft", "known_error": "Our tests hardly cover such a crystal, and so don't give its error. r²SCAN has no unique form for spins that can tilt. On 60 random magnets with small cells, in the DFT code but with older PAW data and coarser k-meshes, the spin–orbit part in its multicollinear form, which we trust less, differed from the projected form's by a median of 21%, and had the other sign for 6. In the projected form, second variation came within 10% of self-consistent runs for 56 of the 58 of those that had both."}, "notes": ["In the calculated order, spins are parallel out to 6.25 Å, and opposed in all of the V–V pairs at 7.42 Å and in half at 7.83 Å. The real crystal's pattern can be another.", "None of the insulators with first-row d³ or high-spin d⁵ ions that we set against measurement had a measured anisotropy over 0.3 meV per magnetic atom. Where the calculated one was larger, PBE and r²SCAN have differed by as much as a factor of two or three.", "The anisotropy is for 0 K, and includes the dipolar energy. We haven't tested the orbital moments against measurements.", "The remaining notes are on the crystal's structure and ground state.", "r²SCAN+rVV10 can choose the wrong magnetic order, or give one to a crystal that really has none."], "caution": "Some of these results are doubtful; see the notes after them.", "values": {"anisotropy_constant_MJ_per_m3": 0.44, "anisotropy_energy_meV_per_magnetic_atom": 0.44, "easy_axis": "c", "hard_axis": "[1 −0.07 0]", "direction_is_clear_of_the_known_error": null, "orbital_moments_μB": {"spins along c": {"V": -0.04, "As": 0.009}, "spins along [140]": {"V": -0.015, "As": 0.007}}}, "structure": {"cell": {"a": 7.415, "b": 13.797, "c": 6.254}, "sites": [["Rb", "8j", 0.1514, 0.3478, 0], ["V", "4a", 0, 0, 0.25], ["As", "8j", 0.1747, 0.0947, 0]], "relaxed_in": "r²SCAN+rVV10", "starting_structure": "a calculated one from the Open Quantum Materials Database"}, "ground_state": {"method": "r²SCAN+rVV10", "program": "dft", "energy_above_hull_meV_per_atom": 0, "magnetic_order": "antiferromagnetic"}, "notes_on_the_results": {"notes": ["These values may be far off, even in sign, since it is an insulator whose V has 0 of one spin's d orbitals, and none of the other's, over 80% full.", "Spin–orbit coupling is added to the collinear state by second variation. In r²SCAN the spin moments within atomic spheres are V ±1.36, As ±0.15 μB. Without spin–orbit coupling, and on a rough k-mesh, the gap is about 0.2 eV.", "The easiest direction comes out as c. Spins along [140] cost 0.44 meV per magnetic atom more, and along [1 −0.07 0], the hardest, 0.46. The barrier between the first two is K = 0.44 MJ/m³, to within about 0.01 from the k-points and their smearing. The order has less symmetry than the crystal, and this is for the domain whose spins are reversed by the shortest step along [1 −1 1] and kept by that along [111].", "In meV per magnetic atom, the energy along [140] less that along c is made of +0.43 from spin–orbit coupling in second variation and +0.01 from the dipolar fields between the atoms (without a sample's shape). Half the change in each element's spin–orbit energy is Rb −0.01, V +0.08, As +0.35. That splits what two elements cause together equally between them, and would add up to the first part if second order were exact.", "Orbital moments are means over a site's atoms, projected on orthogonalised (Löwdin) atomic orbitals, in second variation, and positive where parallel to the atom's spin.", "The dipolar part is summed over the spin density of the run without spin–orbit coupling. It leaves out each atom's field on itself, taking an atom to be all the points that lie nearest to it.", "In its projected form, r²SCAN sees the spin density only along the direction that is being tested, so a tilt of the spins away from that direction has no exchange field.", "The finest k-mesh has 200 points, with a smearing of 0.05 eV. The directions are compared by their free energies at that smearing. The PAW data and the cutoff, of 429 eV, are the defaults of the DFT code.", "The remaining notes are on the crystal's structure and ground state.", "Calculated moments can open a gap as narrow as this crystal's in one that is really a metal, as r²SCAN's do in TaSe₂, though a real gap may also be wider."]}, "run_times": {"this_property": ["r²SCAN single point (20 atoms, 25 k-points, spin-polarised): 18 s on 8 vCPUs (Intel Xeon).", "NumPy and SciPy, dipolar sum over the spin density: 18 s on 8 vCPUs (Intel Xeon).", "r²SCAN single point with force-theorem magnetic anisotropy, continued from the converged state, 2 runs (20 atoms, 25 k-points, spin-polarised): 55 s and 3.0 min (200-point k-mesh for the non-self-consistent bands) on 8 vCPUs (Intel Xeon).", "Together these used 36 vCPU-minutes."]}}